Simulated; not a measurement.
{"formula": "Mn(BH4)2", "space_group": "I4_1/acd", "property": "magnetic ground state among collinear orders", "method": {"name": "r²SCAN", "program": "dft", "known_error": "On insulators without a U in our tests, it told rightly whether a magnet has a net moment or is an antiferromagnet in 124 of 135, missed measured ordered moments by 0.4 μB on average, and gave an order to 9 of 22 that really have none. Its competing phases and elements may have used any of our builds. Put on one zero, their energies agreed within 0.13 meV per atom in nine of ten, but about one magnetic run in fifty ended in another state."}, "notes": ["The moments are spins alone, and a site's is that within a sphere whose radius is about 0.4 of its atom's shortest bond."], "caution": "Some of these results are doubtful; see the notes after them.", "values": {"magnetic_order": "antiferromagnetic", "kind_of_order_is_decided_in_this_method": true, "net_moment_μB_per_formula_unit": 0.0, "site_moments_μB": {"Mn": [3.97, -3.97]}, "list_of_orders": [{"order": "the ground state's order (spins opposed in half of the Mn–Mn pairs at 4.89 Å, all at 5.43 Å and all at 6.05 Å)", "energy_meV_per_magnetic_atom": -42}, {"order": "spins opposed in all of the Mn–Mn pairs at 4.89 Å, none at 5.43 Å and none at 6.05 Å", "energy_meV_per_magnetic_atom": -42}, {"order": "spins opposed in half of the Mn–Mn pairs at 4.89 Å, half at 5.43 Å and all at 6.05 Å", "energy_meV_per_magnetic_atom": -23}, {"order": "spins opposed in half of the Mn–Mn pairs at 4.89 Å, all at 5.43 Å and none at 6.05 Å", "energy_meV_per_magnetic_atom": -23}, {"order": "parallel spins", "energy_meV_per_magnetic_atom": 0}]}, "structure": {"origin_choice": 2, "cell": {"a": 7.684, "c": 12.105}, "sites": [["Mn", "8a", 0, 0.25, 0.375], ["B", "16e", 0.0213, 0, 0.25], ["H", "32g", 0.0742, 0.0071, 0.831], ["H", "32g", 0.115, 0.1271, 0.2377]], "relaxed_in": "r²SCAN", "starting_structure": "a calculated one from the Materials Cloud three-dimensional crystals database, as copied in the data set Massive Atomic Diversity"}, "ground_state": {"method": "r²SCAN", "program": "dft", "energy_above_hull_meV_per_atom": 0}, "notes_on_the_results": {"notes": ["By their coarse meshes of k-points, the list's energies can be several meV off.", "Spins are opposed in half of the Mn–Mn pairs at 4.89 Å and in all at 5.43 Å. The spins form (101) layers 1.6 Å apart, two up and two down.", "This is the lowest state found from nine collinear starts. The list's distances and energies, per Mn, are from rougher runs with fewer k-points, on the structure relaxed from parallel spins. With the full k-points, and relaxed only where that promised a gain, this state lies 42 meV per Mn below parallel spins. Relaxing this order promised next to no gain, so its structure is the one to which the parallel start relaxed. The list leaves out further states, from −22 up.", "Without a U, the gap in r²SCAN of a compound with moments on an open d shell can be several times too narrow."]}}